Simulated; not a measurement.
{"formula": "BaTi8O16", "space_group": "I-4", "property": "surface energy and band edges", "of": {"face": "(1 0 0)", "termination": "half a plane of Ba, with 2 O at 0.33 Å beneath it as cut"}, "method": {"name": "r²SCAN+U (U = 1.4 eV on Ti) on a slab", "program": "dft"}, "notes": ["The cut leaves half of one plane on each side, and a face that ends in a whole plane can have very different values.", "The cut breaks 14.0 Ba–O (2.96 to 3.38 Å) and 9.4 Ti–O (1.98 to 2.06 Å) bonds per nm², for the two new faces together.", "In the slab, the orbitals that have a U started from the crystal's own filling. The free atoms were slightly shaken. The outer ions' other fillings weren't searched, and one may lie lower.", "The slab is bare and stoichiometric. A learned potential (PET-OMat) chose its cut and starting positions, from which r²SCAN+U relaxed it.", "The remaining notes are on the crystal's structure and ground state.", "r²SCAN+U can choose the wrong magnetic order, or give one to a crystal that really has none.", "A U can give moments to a compound with one d electron that really has none, as it does the metal SrVO₃, and VO₂, whose ions really pair.", "With a U, an order of the d orbitals can distort a crystal far more than it really does."], "caution": "Some of these results are doubtful; see the notes after them.", "structure": {"cell": {"a": 14.339, "c": 5.965}, "sites": [["Ba", "2a", 0, 0, 0], ["Ba", "2c", 0, 0.5, 0.25], ["Ti", "8g", 0.0876, 0.2332, 0.5001], ["Ti", "8g", 0.0906, 0.7361, 0.7551], ["Ti", "8g", 0.0943, 0.2457, 0.0023], ["Ti", "8g", 0.095, 0.7448, 0.2469], ["O", "8g", 0.0207, 0.6773, 0.9963], ["O", "8g", 0.0229, 0.1778, 0.2453], ["O", "8g", 0.0231, 0.6806, 0.5049], ["O", "8g", 0.0249, 0.1781, 0.7543], ["O", "8g", 0.143, 0.313, 0.2532], ["O", "8g", 0.1453, 0.8182, 0.9866], ["O", "8g", 0.1483, 0.3084, 0.7457], ["O", "8g", 0.1492, 0.812, 0.5129]], "relaxed_in": "r²SCAN+U (U = 1.4 eV on Ti)", "starting_structure": "a calculated one from the Alexandria database", "slab": {"atoms": 200, "thickness_A": 14.3, "surface_cell": {"a": 11.93, "b": 14.34, "gamma": 90.0}}}, "values": {"surface_energy_J_per_m2": null, "ionisation_energy_eV": null, "electron_affinity_eV": null}, "ground_state": {"method": "r²SCAN+U", "program": "dft", "energy_above_hull_meV_per_atom": 4, "magnetic_order": "antiferromagnetic", "kind_of_order_is_decided_in_this_method": false}, "notes_on_the_results": {"notes": ["Those differ slightly, which adds to the error of any difference between the runs, and can by itself fail a check.", "The slab, or the cell that it's set against, may not have kept the crystal's state of spins and orbitals. So its figures are unreliable, and none is given as a value.", "The remaining notes are on the crystal's structure and ground state.", "The crystal's relaxation began in space group I4_1/a with 50 atoms in the primitive cell, and didn't keep that symmetry.", "Against the structure on which the magnetic orders were first compared, the lowest one's relaxation shifts atoms by up to 0.07 Å."], "on_the_method": {"known_error": "None applies, since it gives no value."}}, "run_times": {"this_property": ["The learned potential PET-OMat, first guess at the structure, which DFT may not use (100 atoms): 13 s on 4 vCPUs (AMD EPYC).", "The learned potential PET-OMat, screening and relaxations of candidate slabs, 5 runs: from 14 s (at most 96 atoms) to 18 min (at most 200 atoms, 8 faces) on 16 vCPUs, summing to 34 min.", "r²SCAN+U single point, 3 runs (spin-polarised): from 18 min (100 atoms, 210 k-points) to 6.1 h (300 atoms, 30 k-points, cell with vacuum) on 32 vCPUs (Intel Xeon), summing to 8.8 h.", "r²SCAN+U single point, 5 runs (spin-polarised): from 3.4 min (100 atoms, 36 k-points) to 17 min (200 atoms, 6 k-points, cell with vacuum) on 16 vCPUs, summing to 41 min.", "r²SCAN+U relaxation in a fixed cell, 2 runs (200 atoms, spin-polarised, cell with vacuum): 45 min (6 k-points, 9 steps) and 47 min (4 k-points, 12 steps) on 32 vCPUs (Intel Xeon).", "r²SCAN+U relaxation in a fixed cell, 2 runs (100 atoms, spin-polarised): 8.4 min (36 k-points, 7 steps) and 32 min (30 k-points, 8 steps) on 16 vCPUs.", "r²SCAN+U single point, out of memory, 4 runs (spin-polarised, cell with vacuum): from 28 s (200 atoms, 36 k-points) to 95 s (300 atoms, 9 k-points) on 32 vCPUs, summing to 3.7 min.", "r²SCAN+U single point (200 atoms, 9 k-points, spin-polarised, cell with vacuum): 76 min on 32 vCPUs (Intel Xeon).", "r²SCAN+U single point, with its SCF unconverged, 2 runs (200 atoms, 9 k-points, spin-polarised, cell with vacuum): 2.8 to 4.9 h each on 32 vCPUs (Intel Xeon).", "r²SCAN+U single point with band energies, 2 runs (100 atoms, bands at 1 k-point, spin-polarised): 83 s (6 k-points) and 3.5 min (18 k-points) on 16 vCPUs (Intel Xeon).", "HSE06 single point with band energies (100 atoms, 6 k-points, bands at 3 k-points, spin-polarised): 8.9 min on 32 vCPUs (AMD EPYC).", "Together these used 657 vCPU-hours.", "These runs were for 6 cuts of its faces together."]}}